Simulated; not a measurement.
{"material": "amorphous Si₄₁N₃₀C₂₉ at 2.625 g/cm³", "family": "covalent amorphous films", "design": {"base": "Si", "second": "C", "second_percent": 29, "third": "N", "third_percent": 30, "fourth": null, "fourth_percent": 0, "packing": 91}, "nominal_atomic_percent": {"C": 29.0, "N": 30.0, "Si": 41.0}, "method": "One cell of this glass, which learned potentials quenched from the melt and DFT then relaxed. One cell's values scatter about the glass's. Springs hindered gas molecules from forming while it was hot, and where there is Si they also hinder any O from bonding to C or H. The density is an input. So fast a quench leaves far more dangling bonds than a real film has, and the composition may really crystallise or unmix. VASP then calculated the cells in r²SCAN+rVV10 at one k-point, without spin. A cell counts as relaxed if no force is over 0.15 eV/Å. A learned potential proposes how the ions follow a strain or a field, and directions in which it slides are pinned. That can leave one cell's modulus a fifth too high. The moduli are Voigt's averages, an upper bound. Neighbours are counted within 0.4 Å of the sum of their covalent radii but not across four-membered rings, and their means are over the atoms other than hydrogen. The mean bond length averages each kind of bond's median, and leaves out bonds to hydrogen. The formation energy is from the elements' crystals and molecules, whose runs had their own cutoff and k-meshes, with no correction. The electrons' responses are plain r²SCAN's. The spectrum is of independent electrons on a finer mesh, with the empty bands raised by HSE06's shift. The index is at 633 nm, from ε∞ in a finite field, with that spectrum's dispersion. A defect's absorption can pull a cell's index below √ε∞.", "check_against_measurements": {"summary": "Against measurements on deposited films, at their measured densities, this method's mean error, and its root-mean-square error in a change, were: Young's modulus 15% high and 31% (9 cases, and 4 with no value); index 31% high and 76% (10 cases, and 7 with no value); dielectric constant κ 4% low and 23% (13 cases, and 1 with no value). Over amorphous materials of all sorts, they were 1% high and 2% for 50 bond lengths, and 1% high and 13% for 53 coordination numbers. The index did no better than predicting no change. No formation energy or thermal conductivity was compared.", "properties": {"Young's modulus": {"bar": "missed, with an error in a change of 31%, against a bar of 22% and 143% for predicting no change", "least_change_taken_as_resolved": "37%"}, "dielectric constant κ": {"bar": "missed, with an error in a change of 23%, against a bar of 15% and 40% for predicting no change", "least_change_taken_as_resolved": "27%"}, "mean bond length": {"bar": "missed, with an error in a change of 2.7% among films, against a bar of 2% and 22% for predicting no change", "least_change_taken_as_resolved": "4%"}, "mean coordination number": {"bar": "missed, with an error in a change of 13% (15% among films), against a bar of 10% and 69% for predicting no change", "least_change_taken_as_resolved": "17%"}}, "failed": {"refractive index": "an error in a change of 76%, against a bar of 3.5% and 18% for predicting no change"}}, "atoms_in_the_cell": {"C": 29, "N": 30, "Si": 41}, "density_g_per_cm3": 2.625, "youngs_modulus_gpa": 217.772, "mean_coordination": 3.42, "mean_bond_length_angstrom": 1.794, "formation_energy_ev_per_atom": -0.297, "pressure_gpa": -7.881, "bulk_modulus_gpa": 135.508, "shear_modulus_gpa": 88.37, "failures": [], "structure_from_the_learned_potential": {"cubic_cell_side_angstrom": 10.669, "positions_angstrom": {"C": [[1.378, 8.144, 7.82], [6.423, 8.285, 0.231], [9.754, 7.411, 4.504], [7.15, 9.181, 2.618], [10.667, 6.469, 4.346], [6.772, 8.752, 1.431], [8.175, 6.587, 8.615], [1.092, 5.772, 4.146], [9.017, 7.054, 1.819], [8.902, 5.805, 1.324], [5.788, 0.686, 4.989], [1.037, 3.602, 1.751], [3.524, 4.131, 3.96], [2.524, 9.558, 10.162], [5.226, 0.477, 6.231], [3.639, 9.702, 0.404], [0.826, 2.996, 3.099], [0.181, 7.279, 10.277], [0.555, 1.5, 0.502], [5.832, 2.571, 8.891], [4.817, 2.647, 7.945], [4.462, 1.763, 6.753], [10.119, 4.236, 9.344], [0.92, 4.94, 1.376], [8.396, 3.851, 6.881], [0.307, 1.095, 9.766], [3.885, 2.615, 3.591], [1.348, 2.616, 0.711], [0.127, 7.858, 7.422]], "N": [[3.312, 6.853, 9.485], [2.155, 0.186, 7.456], [7.2, 3.466, 0.888], [5.702, 5.478, 10.382], [5.72, 10.327, 8.861], [2.341, 0.013, 3.093], [9.867, 9.832, 0.805], [9.048, 9.374, 8.788], [7.945, 0.944, 10.345], [6.404, 1.305, 2.269], [4.674, 6.473, 4.475], [8.013, 0.903, 7.543], [10.438, 10.421, 3.38], [5.832, 3.892, 5.331], [7.006, 8.879, 6.807], [9.054, 1.742, 2.223], [3.369, 4.16, 9.93], [6.171, 5.438, 2.776], [3.976, 8.568, 7.06], [1.806, 2.277, 5.298], [7.101, 6.121, 5.728], [5.723, 7.074, 8.206], [1.973, 2.97, 7.892], [3.768, 5.361, 7.087], [8.304, 4.047, 3.72], [1.43, 9.048, 5.219], [1.119, 8.082, 2.305], [9.382, 1.838, 5.088], [9.438, 9.874, 5.921], [3.45, 6.081, 1.658]], "Si": [[4.713, 1.868, 2.042], [7.089, 7.137, 7.141], [9.163, 0.215, 4.537], [8.543, 4.674, 8.504], [8.365, 9.91, 7.255], [1.703, 6.339, 2.346], [2.51, 1.746, 6.761], [5.263, 9.562, 10.312], [4.459, 5.02, 5.464], [3.931, 5.655, 10.628], [10.485, 8.533, 5.744], [1.711, 4.006, 4.38], [2.37, 9.242, 6.735], [6.595, 3.988, 9.98], [6.578, 6.824, 9.687], [9.421, 10.591, 9.961], [10.408, 8.199, 1.149], [9.131, 2.228, 6.826], [9.511, 2.772, 3.617], [10.425, 5.397, 0.03], [7.502, 4.413, 5.466], [6.414, 6.561, 4.17], [6.919, 0.144, 3.553], [1.208, 9.425, 3.536], [7.592, 4.639, 2.16], [2.074, 0.449, 9.262], [2.168, 1.684, 3.708], [4.426, 5.521, 2.984], [1.884, 7.893, 9.594], [5.439, 9.57, 7.259], [0.226, 2.766, 8.547], [6.909, 1.056, 8.906], [10.223, 0.522, 1.823], [7.656, 1.836, 1.199], [3.648, 10.536, 1.976], [4.067, 6.954, 7.887], [9.641, 7.687, 8.866], [3.407, 3.95, 8.206], [3.037, 2.516, 10.551], [8.216, 7.73, 3.352], [5.082, 2.377, 5.027]]}}, "structure_relaxed_by_dft": {"cubic_cell_side_angstrom": 10.669, "positions_angstrom": {"C": [[1.37, 8.156, 7.828], [6.466, 8.374, 0.23], [9.759, 7.431, 4.476], [7.123, 9.138, 2.67], [10.64, 6.456, 4.352], [6.792, 8.722, 1.471], [8.168, 6.583, 8.642], [1.073, 5.762, 4.177], [9.016, 7.036, 1.806], [8.909, 5.779, 1.283], [5.786, 0.689, 4.963], [1.034, 3.6, 1.759], [3.507, 4.133, 3.954], [2.557, 9.545, 10.149], [5.216, 0.473, 6.199], [3.668, 9.714, 0.394], [0.802, 3.003, 3.11], [0.176, 7.267, 10.273], [0.577, 1.487, 0.536], [5.84, 2.596, 8.878], [4.817, 2.657, 7.93], [4.456, 1.781, 6.732], [10.125, 4.219, 9.332], [0.951, 4.942, 1.38], [8.426, 3.863, 6.869], [0.349, 1.076, 9.782], [3.879, 2.622, 3.577], [1.374, 2.609, 0.725], [0.124, 7.816, 7.421]], "N": [[3.294, 6.853, 9.493], [2.175, 0.204, 7.467], [7.163, 3.45, 0.904], [5.709, 5.51, 10.415], [5.746, 10.352, 8.807], [2.327, 0.026, 3.118], [9.858, 9.829, 0.804], [9.069, 9.376, 8.773], [7.966, 0.952, 10.322], [6.366, 1.226, 2.207], [4.665, 6.477, 4.477], [8.027, 0.914, 7.516], [10.411, 10.394, 3.379], [5.827, 3.899, 5.316], [7.007, 8.874, 6.804], [9.027, 1.735, 2.235], [3.411, 4.161, 9.931], [6.172, 5.462, 2.774], [3.97, 8.574, 7.064], [1.793, 2.289, 5.306], [7.092, 6.122, 5.751], [5.711, 7.09, 8.232], [1.979, 2.99, 7.899], [3.776, 5.371, 7.096], [8.287, 4.049, 3.724], [1.438, 9.055, 5.224], [1.126, 8.091, 2.307], [9.378, 1.829, 5.076], [9.435, 9.861, 5.913], [3.438, 6.091, 1.67]], "Si": [[4.685, 1.867, 2.007], [7.082, 7.133, 7.161], [9.152, 0.206, 4.534], [8.549, 4.674, 8.497], [8.368, 9.911, 7.251], [1.695, 6.346, 2.371], [2.52, 1.768, 6.766], [5.297, 9.622, 10.264], [4.453, 5.017, 5.469], [3.929, 5.668, 10.642], [10.502, 8.527, 5.756], [1.698, 3.996, 4.407], [2.363, 9.254, 6.749], [6.575, 3.997, 9.993], [6.576, 6.853, 9.708], [9.432, 10.589, 9.954], [10.395, 8.188, 1.146], [9.151, 2.227, 6.813], [9.513, 2.785, 3.616], [10.436, 5.383, 0.036], [7.501, 4.402, 5.464], [6.395, 6.552, 4.195], [6.903, 0.132, 3.549], [1.199, 9.424, 3.541], [7.592, 4.648, 2.156], [2.118, 0.454, 9.257], [2.148, 1.708, 3.703], [4.42, 5.515, 2.986], [1.858, 7.883, 9.608], [5.434, 9.577, 7.221], [0.251, 2.764, 8.528], [6.934, 1.087, 8.875], [10.202, 0.517, 1.834], [7.644, 1.819, 1.182], [3.641, 10.485, 2.03], [4.06, 6.964, 7.897], [9.646, 7.682, 8.866], [3.423, 3.961, 8.201], [3.059, 2.525, 10.567], [8.196, 7.666, 3.342], [5.065, 2.384, 5.011]]}}, "run_times": ["melt and quenches on learned NEPs in LAMMPS, and an anneal on PET-MAD-S 1.6, 6 runs (100 atoms): 2,504 to 2,567 s each on 4 vCPUs (Intel Xeon).", "r²SCAN+rVV10 relaxation in VASP, 6 runs (100 atoms): 392 to 2,098 s each on 16 vCPUs (AMD EPYC, Intel Xeon).", "r²SCAN response to a field in VASP, with no result, 3 runs: 55 to 81 s each on 16 vCPUs (AMD EPYC, Intel Xeon).", "r²SCAN+rVV10 elastic constants in VASP, 6 runs (100 atoms): 681 to 1,003 s each on 16 vCPUs (AMD EPYC, Intel Xeon).", "HSE06 levels in VASP, 4 runs (100 atoms): 83 to 615 s each on 16 vCPUs (Intel Xeon).", "r²SCAN optical spectrum in VASP, 4 runs (100 atoms): 506 to 806 s each on 16 vCPUs (AMD EPYC, Intel Xeon).", "r²SCAN response to a field in VASP (100 atoms): 2,026 s on 16 vCPUs (AMD EPYC).", "r²SCAN+rVV10 force constants in VASP (100 atoms): 851 s on 16 vCPUs (AMD EPYC)."]}